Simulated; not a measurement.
{"formula": "Na2Mg2P3O9N", "space_group": "P2_13", "property": "lattice thermal conductivity", "of": {"temperature_K": 300}, "method": {"name": "the phonons' Boltzmann equation with three-phonon, four-phonon and isotope scattering, and wave-like tunnelling between branches, on forces from r²SCAN", "program": "The DFT code, phono3py 4.13 and FourPhonon 1.3, with our own scripts for the force constants", "known_error": "In our test of r²SCAN near 300 K on 44 crystals that are bonded in three dimensions, it lay typically 13% above single crystals' measured values and 50% above polycrystals', and one in ten was off by a factor of 2."}, "notes": ["The conductivity is a mean over directions, for the perfect lattice as it is at 0 K, whether or not that survives to this temperature.", "The force constants were fitted to the forces in 24 randomly displaced supercells, with Born charges found by perturbation theory with r²SCAN.", "The strongest bonds set the cubic forces' share, which says little of a loosely held atom.", "The carriers' medians are weighted by the heat that each mode carries, and that of the free path needn't be the product of the other two. These medians follow whichever modes still carry the heat, so more scattering can raise them.", "Branches are counted from the lowest at each wavevector.", "The phonons' mesh has 125 wavevectors, and a listed mode's share of the heat is that of all its equivalent wavevectors together. The modes nearest Γ also stand for the longer waves that the mesh misses, so their shares, and those of the lowest frequencies, depend on the mesh. The four-phonon rates are sampled at random, so the lifetime and share of a mode that is scattered mostly that way can be far off.", "Tunnelling between branches is in the conductivity, and is left out of the shares of the heat and of the medians.", "An element's sites are numbered in the order in which the structure lists them.", "Wavevectors q are in the reciprocal axes of the conventional cell.", "The remaining notes are on the crystal's structure and ground state.", "The gap in r²SCAN is typically 20 to 30% too narrow, by our tests."], "structure": {"cell": {"a": 9.238}, "sites": [["Na", "4a", 0.0377, 0.0377, 0.0377], ["Na", "4a", 0.7942, 0.7942, 0.7942], ["Mg", "4a", 0.3983, 0.3983, 0.3983], ["Mg", "4a", 0.5768, 0.5768, 0.5768], ["P", "12b", 0.0908, 0.261, 0.3415], ["O", "12b", 0.0041, 0.1333, 0.3993], ["O", "12b", 0.0132, 0.8711, 0.222], ["O", "12b", 0.0481, 0.806, 0.8263], ["N", "4a", 0.1994, 0.1994, 0.1994]], "relaxed_in": "r²SCAN", "starting_structure": "a measured one from the Crystallography Open Database"}, "values": {"conductivity_W_per_m_K": 2.2, "isotopically_pure_conductivity_W_per_m_K": 2.2, "conductivity_in_100_nm_grains_W_per_m_K": 1.7, "frequency_below_which_heat_is_carried_in_100_nm_grains_cm-1": {"50%": 56, "90%": 159}, "percent_of_heat_by_the_lowest_three_branches_in_100_nm_grains": 72, "lattice_thermal_diffusivity_mm2_per_s": 0.95, "isochoric_heat_capacity_MJ_per_m3_K": 2.36, "heat_carriers": {"median_free_path_nm": 31, "median_speed_km_per_s": 3.7, "median_lifetime_ps": 8.3, "percent_of_heat_capacity_that_carries_half_the_heat": 0.28}, "frequency_below_which_heat_is_carried_cm-1": {"50%": 45, "90%": 98}, "percent_of_heat_by_frequency_cm-1": {"0 to 50": 51, "50 to 75": 30, "75 to 100": 10, "100 to 125": 1, "125 to 150": 1, "150 to 175": 1, "175 to 200": 1, "200 to 225": 1, "over 225": 4}, "percent_of_heat_by_branch": {"1": 31, "2": 33, "3": 16, "4": 2, "5": 4, "6": 1, "7 to 204": 13}, "modes_that_carry_the_most_heat": [{"branch": 1, "at": "q = (1/5, 0, 0)", "equivalent_wavevectors": 6, "frequency_cm-1": 30, "speed_km_per_s": 4.3, "lifetime_ps": 27, "percent_of_heat": 14.3}, {"branch": 2, "at": "q = (1/5, 1/5, 0)", "equivalent_wavevectors": 12, "frequency_cm-1": 45, "speed_km_per_s": 4.2, "lifetime_ps": 13, "percent_of_heat": 11.0}, {"branch": 2, "at": "q = (1/5, 0, 0)", "equivalent_wavevectors": 6, "frequency_cm-1": 32, "speed_km_per_s": 4.0, "lifetime_ps": 23, "percent_of_heat": 10.4}, {"branch": 3, "at": "q = (1/5, 0, 0)", "equivalent_wavevectors": 6, "frequency_cm-1": 41, "speed_km_per_s": 5.3, "lifetime_ps": 10.0, "percent_of_heat": 7.8}, {"branch": 3, "at": "q = (1/5, 1/5, 0)", "equivalent_wavevectors": 12, "frequency_cm-1": 64, "speed_km_per_s": 4.7, "lifetime_ps": 6.5, "percent_of_heat": 6.8}, {"branch": 1, "at": "q = (1/5, 1/5, 0)", "equivalent_wavevectors": 12, "frequency_cm-1": 28, "speed_km_per_s": 2.8, "lifetime_ps": 12, "percent_of_heat": 4.8}, {"branch": 1, "at": "q = (2/5, 1/5, 1/5)", "equivalent_wavevectors": 24, "frequency_cm-1": 55, "speed_km_per_s": 3.1, "lifetime_ps": 4.6, "percent_of_heat": 3.3}, {"branch": 1, "at": "q = (2/5, 1/5, 0)", "equivalent_wavevectors": 12, "frequency_cm-1": 51, "speed_km_per_s": 3.6, "lifetime_ps": 6.2, "percent_of_heat": 3.1}], "heat_capacity_weighted_anharmonic_linewidth_percent_of_frequency": 2.7, "cubic_forces_at_classical_thermal_displacements_percent_of_harmonic": 13, "four_phonon_percent_of_heat_carrying_phonons_scattering": 15, "tunnelling_percent_of_conductivity": 26}, "ground_state": {"method": "r²SCAN", "program": "dft", "energy_above_hull_meV_per_atom": 0, "magnetic_order": "none"}, "notes_on_the_results": {"notes": ["The conductivity would be 15% higher without four-phonon scattering, and unchanged in the relaxation-time approximation.", "Our own correction for the longest sound waves, which phono3py's mesh samples poorly, gives 17% of the conductivity.", "The grains' walls are taken to scatter every phonon. The conductivity in grains includes 0.59 W/(m K) of tunnelling, which was calculated again with the walls' scattering added to the modes' widths.", "Tunnelling isn't calculated again for the mean values without four-phonon scattering and with one isotope of each element, but is held at 0.59 W/(m K).", "By the fitted force constants, the lowest optical mode at Γ is 69 cm⁻¹, with 51% of its kinetic energy on O (24% on O2 and 22% on O3), 25% on Na (19% on Na2), 12% on P and 11% on Mg; and the lowest mode of the waves that double the cell, at R, is 54 cm⁻¹, with 48% of its kinetic energy on O (22% on O3 and 17% on O2), 20% on Na (18% on Na2), 17% on P and 13% on Mg. A mode can be low because its atoms are heavy, so these shares needn't show which atom is held most loosely.", "A separate calculation of its harmonic spectrum, by frozen waves, found no imaginary mode at its own wavevectors."]}, "run_times": {"this_property": ["Drawing of randomly displaced supercells: 6 s on 4 vCPUs (AMD EPYC).", "r²SCAN single point, 28 runs: from 11 s (204 atoms, 2 k-points) to 3.8 min (340 atoms, 4 k-points) on 16 vCPUs, summing to 25 min.", "r²SCAN DFPT permittivity and Born charges with their ground state (68 atoms, 3×3×3 k-mesh, further k-points of its own for the field's response): 74 s on 16 vCPUs (Intel Xeon).", "phono3py and FourPhonon, phonon Boltzmann transport with three-phonon scattering and randomly sampled four-phonon processes, after a fit of force constants to given forces (68 atoms, 125 three-phonon q-points): 13 min on 16 vCPUs (AMD EPYC).", "Together these used 11 vCPU-hours."]}}